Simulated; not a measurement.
{"formula": "K3Tl2O4", "space_group": "C2/c", "property": "optical response and colour of a metal", "method": {"name": "r²SCAN", "program": "dft", "known_error": "In our tests on 21 metals, its reflectance near 633 nm missed the measured one by 4 percentage points in the median, but by 19 to 28 in copper, TiN and AuAl₂, and in an earlier test by 38 in VN."}, "notes": ["The spectrum is that of independent particles, without local fields or spin–orbit coupling. The free electrons' damping isn't calculated, but taken as 0.1 eV. The transitions between bands are smeared by 0.1 eV, and their lifetimes, which would smooth peaks and dips, are left out.", "A reflectance is a flat surface's at normal incidence, and the colour is that of its mirror reflection in daylight. They and ε are means over polarisations. The film is free-standing and has that mean ε, and the sunlight is AM1.5G. The sphere is far smaller than the wavelength, and a value for a range is a mean over photon energy.", "The lowest plasmon is taken as the first energy at which ε₁ rises through zero with an ε₂ under 2, or under 5 if that zero is sharp. The strongest peak of energy loss can lie far higher."], "values": {"unscreened_plasma_energy_of_free_electrons_eV": 1.99, "least_unscreened_plasma_energy_over_polarisations_eV": 0.76, "polarisation_of_plasmon_and_onset": "in the direction in which the crystal conducts best", "lowest_plasmon_eV": 1.32, "interband_onset_eV": 2.53, "width_of_clear_window_above_plasmon_eV": 1.21, "reflectance_percent": {"450 nm": 13, "550 nm": 9, "633 nm": 10, "650 nm": 10}, "permittivity_at_633_nm": {"ε1": 3.0, "ε2": 1.3}, "interband_ε2": {"0.5 eV": 0.28, "0.75 eV": 0.24, "1 eV": 0.48, "1.25 eV": 0.47, "1.5 eV": 0.3, "2 eV": 1.2, "3 eV": 1.8, "5 eV": 2.0}, "colour_CIELAB": {"L*": 38, "a*": 1, "b*": -10, "C*": 10}, "sunlight_absorbed_by_an_opaque_piece_percent": 81, "daylight_through_a_10_nm_film_percent": 90, "width_of_hyperbolic_range_eV": 0.67, "absorption_of_a_small_sphere_in_water_um2_per_um3": {"400 to 700 nm": 6.0, "700 to 1350 nm": 7.2}, "mean_interband_ε2_from_800_to_2500_nm": 0.37}, "structure": {"cell": {"a": 11.435, "b": 10.705, "c": 6.175, "beta": 92.57}, "sites": [["K", "4e", 0, 0.0798, 0.25], ["K", "8f", 0.1092, 0.3094, 0.5504], ["Tl", "8f", 0.2375, 0.1053, 0.9232], ["O", "8f", 0.116, 0.2634, 0.0142], ["O", "8f", 0.1857, 0.0721, 0.5732]], "relaxed_in": "r²SCAN", "starting_structure": "a calculated one from the Alexandria database"}, "ground_state": {"method": "r²SCAN", "program": "dft", "energy_above_hull_meV_per_atom": 90, "magnetic_order": "none"}, "notes_on_the_results": {"notes": ["The free electrons' plasma energy is 1.99 eV (2.4 along c, 2.3 along b and 0.8 perpendicular to the bc plane). The plasmon is given for light polarised in the direction in which the crystal conducts best. With the transitions between bands, the lowest plasmon lies at 1.32 eV, where that polarisation's ε₁ rises through zero and ε₂, with the free electrons' part, is 0.71.", "Up to 8 eV, the mean ε₂ of the transitions between bands has local peaks of 0.55 at 1.1 eV, 1.3 at 1.9 eV, 2.5 at 4.1 eV and 2.7 at 7.2 eV. For light polarised in the direction in which the crystal conducts best, the ε₂ of the transitions between bands first reaches 1 at 2.53 eV. It stays under 1 from the plasmon up to 2.53 eV, which is a clear window of 1.21 eV.", "At 633 nm, by axis, ε is 2.3 + 0.20i at 4° from c, 3.1 + 0.27i along b and 3.6 + 3.5i nearly perpendicular to the bc plane. Depending on the polarisation, the reflectance runs from 4 to 19%, a contrast of 14 points by the unrounded values.", "Between 0.5 and 5 eV, a small sphere of it in water absorbs with its most prominent peak at 0.86 eV, where its cross-section for each volume is 51 μm² per μm³ and ε is −3.4 + 0.99i for the polarisation that absorbs most. The sphere's plasmon needs ε₁ near −3.5 and a small ε₂.", "From 0.43 eV to 1.10 eV the crystal is hyperbolic: ε₁ is negative for one polarisation and positive for another, and in both larger in size than ε₂. The loss matters least at 0.66 eV, where ε is −9.3 + 1.9i along b and 2.9 + 0.42i perpendicular to the bc plane. Its lower end is set by the positive ε₁, and just beyond it ε is 0.87 + 1.0i perpendicular to the bc plane. Its upper end is set by the negative ε₁, and just beyond it ε is −1.1 + 1.2i along c."]}, "run_times": {"this_property": ["r²SCAN single point with independent-particle optics (18 atoms, 160 k-points, 80-point k-mesh for the optics, 186 bands, k·p interpolation between the k-points): 54 s on 16 vCPUs (Intel Xeon)."]}}